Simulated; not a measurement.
{"formula": "YScS", "space_group": "Pmmn", "property": "orbital make-up of the electronic states", "method": {"name": "r²SCAN, with Löwdin's projections of the states", "program": "our DFT code", "known_error": "In our tests on 61 crystals, our DFT code and VASP agreed within 0.05 eV on a centre and 1 point on a share nine times in ten, but another choice of orbitals often changes a share by 10 to 60% of itself, and typically moves a centre by 0.1 eV, or by 0.3 for an early metal's d and 0.7 for a metal's p."}, "notes": ["Our DFT code projects the states on free atoms' orbitals, made orthogonal by Löwdin's method, and our own script averages over energy, so counts and shares are approximate.", "A shell's centre is the mean energy of the middle 80% of its filled states, over all its element's atoms, and its marks are the means around their 10% and 90% points. Its count includes its share of the bonds, so a formally empty shell has one too.", "Energies are from the Fermi level, and states are counted down to −17 eV. A shell may have gaps between its marks, so its centre is a mean and needn't be a level. Weight in a distant band can pull a mark far out, and the centre too.", "Densities of states are of both spins, and are converged to about 5%, except beside narrow peaks and in dips. Those at the Fermi level are averaged over about 0.1 eV, so beside a steep edge they take in its tail.", "The rest of the states lies in shells that aren't named, such as most elements' outer s, or in no orbital, as between the atoms. Most metals' empty p shells aren't projected on, so their neighbours' counts and shares take in part of that weight.", "The d shells of Y and Sc are wide enough to take in part of the neighbours' states, so their weight in the filled states and at the Fermi level can be too high."], "values": {"filled_shells": {"Y 4d": {"electrons_per_atom": 2.1, "centre_eV": -1.65, "lower_mark_eV": -6.8, "upper_mark_eV": -0.3}, "Sc 3d": {"electrons_per_atom": 1.9, "centre_eV": -2.48, "lower_mark_eV": null, "upper_mark_eV": -0.3}, "S 3p": {"electrons_per_atom": 4.6, "centre_eV": -5.49, "lower_mark_eV": -6.6, "upper_mark_eV": -4.6}}, "states_at_the_fermi_level_per_eV_per_atom": 0.62, "mean_states_per_eV_per_atom_in_ranges_from_the_fermi_level": {"−1.5 to 0 eV": 0.72, "−0.3 to 0 eV": 0.55, "0 to 0.3 eV": 0.91, "0 to 1.5 eV": 0.91}, "shares_at_the_fermi_level_percent": {"Y 4d": 47, "Sc 3d": 41, "S 3p": 3, "the rest": 9}, "states_at_the_fermi_level_per_eV_per_atom_of_its_element": {"Y 4d": 0.87, "Sc 3d": 0.76, "S 3p": 0.049}}, "structure": {"origin_choice": 2, "cell": {"a": 3.72, "b": 5.123, "c": 7.384}, "sites": [["Y", "2a", 0.25, 0.25, 0.1195], ["Sc", "2a", 0.25, 0.25, 0.6212], ["S", "2b", 0.25, 0.75, 0.6141]], "relaxed_in": "r²SCAN", "starting_structure": "a calculated one from the Alexandria database"}, "ground_state": {"method": "r²SCAN", "program": "our DFT code", "energy_above_hull_meV_per_atom": 106, "magnetic_order": "none"}, "notes_on_the_results": {"notes": ["Part of Sc 3d lies far down, among the s bands, which pull its lower mark down to −8.1 eV, so that isn't given as a value.", "Within 1.5 eV of the Fermi level the density of states, per eV and atom and averaged over about 0.1 eV, is highest (1.37) at +1.45 eV. Within 1.5 eV of the Fermi level it is lowest (0.34) at the lower end of that range."]}, "run_times": {"this_property": ["Our DFT code, r²SCAN single point with density of states (6 atoms, 350 k-points, 2,106-point k-mesh for the density of states): 7 s on 16 vCPUs (AMD EPYC)."]}}